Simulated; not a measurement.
{"formula": "CdSe", "space_group": "F-43m", "property": "point defect", "of": {"defect": "N on Se's site"}, "method": {"name": "r²SCAN+rVV10 supercell at one k-point, searched from several starting structures in PBEsol, corrected for its size, and set against HSE06's band edges", "program": "VASP 6.6.1, with our DFT code for the band edges and the permittivity, and pydefect 0.10.1 for the correction", "known_error": "Twenty-four acceptors' levels were 0.26 eV from measured ones on average, and mostly too deep, and localised holes were up to 0.8 eV too deep; formation energies were 0.5 eV off for Schottky and Frenkel pairs, nearly all in halides, and a like calculation of neutral oxygen vacancies was 0.8 eV off."}, "notes": ["Charges from +3 to −1 were calculated, in a supercell of 54 atoms whose images lie 12.9 Å apart. There, at one mean-value k-point, away from Γ, VASP relaxed 16 defect structures with PBEsol, and then, with r²SCAN+rVV10, the best at each charge that the defect held. A relaxation stops, often at its first step in the second functional, once it is predicted to gain under 4 meV more in the first or 8 meV in the second, and that gain is counted. One that runs out of steps may have up to 50 meV left. The size correction (after Kumagai and Oba) uses a static permittivity of 9.9.", "N₂ is taken as no richer than at 1000 K and 1 bar, and all else is at 0 K."], "caution": "Some of these results are doubtful; see the notes after them.", "values": {"host_band_gap_eV": 1.52, "stable_charges": [0, -1], "further_charges_may_be_stable": true, "transition_levels": [{"charges": "0/-1", "above_valence_band_eV": 0.12, "below_conduction_band_eV": 1.4}], "formation_energy_with_fermi_level_at_valence_band_top_eV": {"+3": 4.15, "+2": 3.86, "+1": 3.98, "0": 3.68, "-1": 3.8}, "formation_energy_with_fermi_level_in_mid_gap_eV": 3.04, "growth_for_these_energies": {"favours_the_defect": "most", "chemical_potentials_from_elements_at_0_K_eV": {"N": -1.03, "Se": -1.45}, "in_equilibrium_with": ["elemental Cd", "N₂ gas at 1000 K and 1 bar"]}, "unpaired_electrons": {"0": 1, "-1": 0}}, "structure": {"cell": {"a": 6.101}, "sites": [["Cd", "4a", 0, 0, 0], ["Se", "4c", 0.25, 0.25, 0.25]], "relaxed_in": "r²SCAN+rVV10", "starting_structure": "a calculated one from the Materials Project"}, "ground_state": {"method": "r²SCAN+rVV10", "program": "our DFT code", "energy_above_hull_meV_per_atom": 0, "magnetic_order": "none"}, "notes_on_the_results": {"notes": ["Aligned by the mean electrostatic potential, HSE06's valence-band top lies 0.27 eV below r²SCAN+rVV10's, and its conduction-band bottom 0.24 eV above r²SCAN+rVV10's, whose gap is 1.01 eV with the supercell's settings. Unless it is said below, a deep level stays put while those edges move, so its depth changes by that edge's shift.", "At the level (0/−1) the hole is localised on a single N (one with 4 Cd neighbours), though it is at the point of spreading. Its energy is taken from the orbital that it empties, in the distorted cell with that orbital filled, since r²SCAN would spread it out, and moves with the valence-band top from r²SCAN to HSE06. In our tests holes that spread this far over their neighbours came out 0.2 to 0.3 eV too deep in a cell of the usual size. It isn't known whether the defect can turn positive, since no starting structure put a second hole into the first one's distortion.", "At a charge of −1, it has 4 Cd at 2.18 Å, where Se had 4 Cd at 2.64 Å. At a charge of 0 the defect has the localised hole. 44% of its orbital is on one N, with 15% in all on two Se and 7% on one Cd nearby. The N's 4 bonds to Cd, of 2.18 Å, lengthen by between 0.11 and 0.26 Å.", "At a charge of +1 it or the atoms near it can rearrange, but the best such structure that was found misses being stable by 0.30 eV where it comes nearest: it has 1 Se at 1.99 Å and 3 Cd at 2.25 Å, where Se had 4 Cd at 2.64 Å, and lies 1.3 Å off the site, and one Se atom has moved 1.2 Å towards the defect's site.", "These further numbers aren't settled. The distortion that traps the hole costs 0.70 eV, so that its light would peak at 0.70 eV.", "At a charge of 0 the hole is no deeper than so loose a carrier can come out too deep, so it may not be localised at all. Only the nearest neighbours are listed, so longer bonds may be left out.", "The remaining notes are on the crystal's structure and ground state.", "At its size, the gap in r²SCAN+rVV10 is typically 20 to 40% too narrow, by our tests, and can be under half the real one."]}, "run_times": {"this_property": ["Our DFT code, r²SCAN single point, 2 runs (2 atoms): 3 s (6×6×6 k-mesh) and 4 s (9×9×9 k-mesh) on 4 vCPUs (Intel Xeon).", "Our DFT code, r²SCAN single point with band energies, 3 runs (2 atoms): from 3 s (6×6×6 k-mesh, bands at 2 k-points) to 4 s (7×7×7 k-mesh, bands at 4 k-points) on 4 vCPUs, summing to 11 s.", "Our DFT code, HSE06 single point with band energies (2 atoms, 7×7×7 k-mesh, bands at 1 k-point): 12 s on 16 vCPUs (AMD EPYC).", "Our DFT code, r²SCAN DFPT Γ-point phonons, permittivity and Born charges with their ground state (2 atoms, 7×7×7 k-mesh, 10×10×10 k-mesh for the density and further k-points of its own for the field's response): 19 s on 4 vCPUs (AMD EPYC).", "pydefect, finite-size charge corrections, 20 runs: 1 to 3 s each on 4 vCPUs (AMD EPYC), summing to 44 s.", "Its runs, timed or not, include those on the perfect crystal, and any on an element, but not those behind its hull of competing phases."]}}